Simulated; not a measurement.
{"formula": "AgInZrSe3", "space_group": "P2_1/m", "property": "effective masses", "method": {"name": "r²SCAN+rVV10 without spin–orbit coupling or phonons, as the bare bands' conductivity masses, averaged over each edge's carriers at 300 K", "program": "The DFT code and BoltzTraP2 26.3.1", "known_error": "In our tests against HSE06 with spin–orbit coupling, r²SCAN's mean masses were 8% off for the electrons of 12 semiconductors and 13% off for the holes of nine, which were mostly too light."}, "notes": ["A carrier's mass is the harmonic mean over directions.", "The distance to the next band is the least at one k-point, among the states within 0.1 eV of the edge.", "Spin–orbit coupling on its heavy atoms can change the masses markedly.", "Coordinates of k are in the reciprocal axes of the conventional cell.", "The remaining notes are on the crystal's structure and ground state.", "r²SCAN+rVV10 puts Cu's and Ag's filled d levels too high, so such a compound's gap is typically 0.6 to 1.1 eV too narrow, and can close."], "caution": "Some of these results are doubtful; see the notes after them.", "structure": {"cell": {"a": 8.455, "b": 3.914, "c": 9.427, "beta": 107}, "sites": [["Ag", "2e", 0.0712, 0.25, 0.1065], ["In", "2e", 0.2279, 0.25, 0.7668], ["Zr", "2e", 0.6863, 0.25, 0.6592], ["Se", "2e", 0.1137, 0.25, 0.3895], ["Se", "2e", 0.5451, 0.25, 0.3543], ["Se", "2e", 0.7366, 0.25, 0.9509]], "relaxed_in": "r²SCAN+rVV10", "starting_structure": "a calculated one from the Alexandria database"}, "values": {"electron_mass_mₑ": 1.5, "electron_masses_by_direction_mₑ": {"along b": 0.61, "at 6° from [101]": 3.4, "at 12° from [10−1]": 20}, "electron_density_of_states_mass_mₑ": 4.0, "effective_density_of_conduction_states_at_300_K_per_cm3": 2e+20, "conduction_bottom_at": "near k = (0.19, 0, −0.36)", "distance_to_the_next_conduction_band_eV": 0.14, "hole_mass_mₑ": 0.42, "hole_masses_by_direction_mₑ": {"along c": 0.29, "along b": 0.48, "normal to the bc plane": 0.62}, "hole_density_of_states_mass_mₑ": 0.43, "effective_density_of_valence_states_at_300_K_per_cm3": 7.1e+18, "valence_top_at": "zone-boundary point k = (0.5, 0, −0.5)", "distance_to_the_next_valence_band_eV": 0.42}, "ground_state": {"method": "r²SCAN+rVV10", "program": "dft", "energy_above_hull_meV_per_atom": 110, "magnetic_order": "none"}, "notes_on_the_results": {"notes": ["HSE06 puts the conduction bottom near k = (0.16, 0, 0.17), so the electrons' masses may differ from these."]}, "run_times": {"this_property": ["r²SCAN+rVV10 single point with band energies, 6 runs (12 atoms, 80 k-points): from 10 s (bands at 55 k-points) to 25 s (bands at 320 k-points) on 16 vCPUs (AMD EPYC), summing to 1.7 min.", "r²SCAN+rVV10 single point with band energies (12 atoms, 80 k-points, bands at 1 k-point): 20 s on 4 vCPUs (AMD EPYC).", "BoltzTraP2, band interpolation and Boltzmann transport (12 atoms, 3 bands, 742 irreducible k-points): 30 s on 4 vCPUs (AMD EPYC).", "Together these used 31 vCPU-minutes."]}}